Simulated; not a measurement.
{"formula": "Sr2CuUS5", "space_group": "Cmc2_1", "property": "refractive index and optical absorption", "method": {"name": "r²SCAN by independent particles, moved to HSE06's gap, without excitons, local fields, phonons or spin–orbit coupling", "program": "dft", "known_error": "In our test on PbTe, whose gap spin–orbit coupling nearly closes, this method falsely made it a solar cell of 28% efficiency."}, "notes": ["Spin–orbit coupling, which is left out, splits a partly filled f shell, and may change the gap and this spectrum markedly.", "The onsets share the error of HSE06's gap. We have no test on such magnets, and in our tests on four magnetic dioxides of actinides HSE06 missed the measured gap by 0.3 eV on average.", "The remaining notes are on the crystal's structure and ground state.", "A partly filled 5f shell has several states in r²SCAN, and a calculation can end in one that is up to 0.1 eV per atom above the lowest, with another gap and another ranking of the magnetic orders.", "The ground state's moments on uranium are the spins alone, without the orbital moments that spin–orbit coupling brings. The real moments on uranium, and their order, may be quite different, or they may vanish.", "r²SCAN puts the filled 5f levels of uranium too high and the empty ones too low, so the real gap may be much wider than r²SCAN's.", "The ground state's band edges weren't searched for again with spin–orbit coupling, so its gap with that may be too wide. The ground state's two gaps alone don't show whether spin–orbit coupling has inverted the bands.", "r²SCAN can choose the wrong magnetic order, or give one to a crystal that really has none."], "caution": "Some of these results are doubtful; see the notes after them.", "structure": {"cell": {"a": 4.028, "b": 17.028, "c": 12.413}, "sites": [["Sr", "4a", 0, 0.1062, 0], ["Sr", "4a", 0, 0.1138, 0.3548], ["Cu", "4a", 0, 0.4332, 0.2596], ["U", "4a", 0, 0.1997, 0.6658], ["S", "4a", 0, 0.0511, 0.6651], ["S", "4a", 0, 0.2938, 0.0216], ["S", "4a", 0, 0.3013, 0.31], ["S", "4a", 0, 0.352, 0.6749], ["S", "4a", 0, 0.5006, 0.417]], "relaxed_in": "r²SCAN", "starting_structure": "a calculated one from the Alexandria database"}, "values": {"refractive_index_at_long_wavelengths": 2.58, "electronic_permittivity": 6.63, "refractive_index_at_589_nm": 2.73, "refractive_index_at_589_nm_by_polarisation": {"along a": 2.88, "along b": 2.8, "along c": 2.51}, "birefringence_at_long_wavelengths": 0.269, "birefringence_at_589_nm": 0.374, "abbe_number": null, "onset_of_direct_absorption_at_1_per_μm_eV": 1.18, "onset_above_band_gap_eV": 0.15, "onset_of_direct_absorption_at_10_per_μm_eV": 2.48, "direct_absorption_at_589_nm_per_μm": 7.4, "efficiency_of_an_ideal_solar_cell_0.5_μm_thick_by_direct_absorption_percent": 27.0}, "ground_state": {"method": "r²SCAN", "program": "dft", "energy_above_hull_meV_per_atom": 0, "magnetic_order": "antiferromagnetic"}, "notes_on_the_results": {"notes": ["Spin–orbit coupling takes much of r²SCAN's gap, so this spectrum, which lacks it, may be far from the real one.", "Every transition is moved up by 0.88 eV, which makes the least direct gap 1.16 eV, as in HSE06. The band gap in HSE06 is 1.03 eV, and without phonons nothing is absorbed between the two.", "The transition across r²SCAN's least direct gap is forbidden or nearly so: its Kane energy 2|p|²/m is under 0.01 eV. No transition at that point up to 3.0 eV higher has a mean Kane energy of 1 eV.", "The polarisations' onsets lie close together: their spread, from where one reaches 1 per μm to where all do, is 0.07 eV.", "Up to 8 eV, the mean ε₂, smoothed by 0.1 eV, has 5 peaks, of which the lowest in energy and the most prominent are 1.2 at 1.4 eV, 3.5 at 2.7 eV, 3.6 at 3.4 eV and 5.7 at 4.9 eV.", "Light of 589 nm lies above the direct gap, so the index there is the real part of a complex one, which we haven't tested and which can change fast with the wavelength. The mean index rises by 0.1459 from 656 to 486 nm, for an Abbe number of 11.9, which doesn't count, since the crystal absorbs at or near those wavelengths.", "Sunlight (AM1.5G) offers 46.6 mA/cm² above the band gap of 1.03 eV, of which a film 500 nm thick on a mirror, with no reflection at its front, absorbs 39.9 by direct transitions. With only the radiative loss of a perfect absorber with that gap, a film's efficiency would be 27.0%. That is as uncertain as the absorption near the edge.", "The shift exceeds the gap that it corrects, so the strength of the absorption near the edge is uncertain. Where that absorption is strong, the index is uncertain too, even at long wavelengths. In a magnet one shift for all transitions is crude, and those within an ion's own shell, which colour many such crystals, are missing. With uranium, spin–orbit coupling could lower the edge by anything from almost nothing to about 1.2 eV, and no value from this spectrum is corrected for that. If p, d or f levels of uranium form a band edge, spin–orbit coupling mixes them, which can brighten a weak or forbidden transition, though not one that parity forbids. r²SCAN misplaces the f levels of uranium, so the transitions from or to them are unreliable.", "The order of its spins splits polarisations that the given structure makes alike, so the spread of the onsets is unsure, and the birefringence may owe something to that order."]}, "run_times": {"this_property": ["HSE06 single point with band energies, 2 runs (36 atoms, 8 k-points, bands at 5 k-points, spin-polarised): 14 to 29 min each on 32 vCPUs.", "PBEsol+U single point (36 atoms, 4 k-points, spin-polarised): 4.0 min on 16 vCPUs (Intel Xeon).", "PBEsol+U single point (36 atoms, 4 k-points, spin-polarised): 32 s on 4 vCPUs (Intel Xeon).", "PBEsol+U search for the lowest filling of the orbitals (36 atoms, 4 k-points, spin-polarised, light settings): 3.5 min on 4 vCPUs (Intel Xeon).", "r²SCAN single point with independent-particle optics, 2 runs (36 atoms, 96 k-points, spin-polarised): 33 min (1 k-point for the optics, 133 empty bands) and 85 min (244 empty bands, k·p interpolation between the k-points) on 16 vCPUs.", "Together these used 56 vCPU-hours."]}}